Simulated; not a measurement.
{"formula": "Cr4O7", "space_group": "P-1", "property": "electric field gradients and quadrupole couplings", "method": {"name": "r²SCAN+U (U = 1 eV on Cr)", "program": "dft", "known_error": "In our tests on 74 crystals, none a known magnet or with a U, 83 quadrupole couplings lay typically 10% from the measured ones, but small ones can be far off, and in four salts with nearly degenerate d orbitals Fe's Mössbauer splittings were mostly 1.6 to 3 times too large."}, "notes": ["The gradients are for atoms at rest. Vzz is the tensor's principal value of largest size. A coupling is the size of eQVzz/h, for the isotope's tabulated quadrupole moment Q (Stone, IAEA, INDC(NDS)-0833, 2021). A site's number counts its element's sites in the structure's order.", "The gradients are those of the magnetic state, whose order, uneven filling of the orbitals or slight distortion can give a site a gradient or an asymmetry that the structure's symmetry forbids. Where it makes a site's atoms differ, the largest is given. An NQR line leaves out the hyperfine field of that order, which would split it.", "The remaining notes are on the crystal's structure and ground state.", "r²SCAN+U can choose the wrong magnetic order, or give one to a crystal that really has none."], "caution": "Some of these results are doubtful; see the notes after them.", "values": {"sites": {"Cr1": {"Vzz_1e21_V_per_m2": 1.93, "asymmetry": 0.55, "isotope": "53Cr", "quadrupole_coupling_size_MHz": 6.99, "highest_NQR_line_MHz": 3.66}, "Cr2": {"Vzz_1e21_V_per_m2": 2.69, "asymmetry": 0.12, "isotope": "53Cr", "quadrupole_coupling_size_MHz": 9.76, "highest_NQR_line_MHz": 4.89}, "Cr3": {"Vzz_1e21_V_per_m2": -3.93, "asymmetry": 0.78, "isotope": "53Cr", "quadrupole_coupling_size_MHz": 14.3, "highest_NQR_line_MHz": 7.82}, "Cr4": {"Vzz_1e21_V_per_m2": -3.84, "asymmetry": 0.95, "isotope": "53Cr", "quadrupole_coupling_size_MHz": 13.9, "highest_NQR_line_MHz": 7.94}, "O1": {"Vzz_1e21_V_per_m2": -3.31, "asymmetry": 0.86, "Vzz_axis": "at 65° to its shortest bond (to Cr)", "isotope": "17O", "quadrupole_coupling_size_MHz": 2.05, "highest_NQR_line_MHz": 0.555}, "O2": {"Vzz_1e21_V_per_m2": -2.03, "asymmetry": 0.9, "Vzz_axis": "at 63° to its shortest bond (to Cr)", "isotope": "17O", "quadrupole_coupling_size_MHz": 1.26, "highest_NQR_line_MHz": 0.337}, "O3": {"Vzz_1e21_V_per_m2": -5.0, "asymmetry": 0.17, "Vzz_axis": "at 70° to its shortest bond (to Cr)", "isotope": "17O", "quadrupole_coupling_size_MHz": 3.09, "highest_NQR_line_MHz": 0.923}, "O4": {"Vzz_1e21_V_per_m2": -3.31, "asymmetry": 0.81, "Vzz_axis": "at 64° to its shortest bond (to Cr)", "isotope": "17O", "quadrupole_coupling_size_MHz": 2.05, "highest_NQR_line_MHz": 0.559}, "O5": {"Vzz_1e21_V_per_m2": 1.77, "asymmetry": 0.92, "Vzz_axis": "towards a neighbouring Cr", "isotope": "17O", "quadrupole_coupling_size_MHz": 1.09, "highest_NQR_line_MHz": 0.293}, "O6": {"Vzz_1e21_V_per_m2": -3.59, "asymmetry": 0.9, "Vzz_axis": "at 80° to its shortest bond (to Cr)", "isotope": "17O", "quadrupole_coupling_size_MHz": 2.22, "highest_NQR_line_MHz": 0.597}, "O7": {"Vzz_1e21_V_per_m2": 2.19, "asymmetry": 0.53, "Vzz_axis": "at 31° to its shortest bond (to Cr)", "isotope": "17O", "quadrupole_coupling_size_MHz": 1.36, "highest_NQR_line_MHz": 0.388}}}, "structure": {"cell": {"a": 5.395, "b": 6.699, "c": 6.977, "alpha": 63.97, "beta": 71.7, "gamma": 77.18}, "sites": [["Cr", "2i", 0.179, 0.096, 0.2671], ["Cr", "2i", 0.1853, 0.0907, 0.7677], ["Cr", "2i", 0.2809, 0.6278, 0.5934], ["Cr", "2i", 0.286, 0.635, 0.0844], ["O", "2i", 0.0267, 0.1743, 0.016], ["O", "2i", 0.0818, 0.389, 0.2625], ["O", "2i", 0.1658, 0.7764, 0.3045], ["O", "2i", 0.2085, 0.944, 0.5694], ["O", "2i", 0.3662, 0.3399, 0.5841], ["O", "2i", 0.3969, 0.5279, 0.8508], ["O", "2i", 0.464, 0.8955, 0.8768]], "relaxed_in": "r²SCAN+U (U = 1 eV on Cr)", "starting_structure": "a calculated one from the Open Quantum Materials Database"}, "ground_state": {"method": "r²SCAN+U", "program": "dft", "energy_above_hull_meV_per_atom": 15, "magnetic_order": "ferromagnetic"}, "notes_on_the_results": {"notes": ["By Löwdin's projections, O1's p orbital along the axis of Vzz holds 1.71 electrons, and the two across it 1.65 each on average; O3's p orbital along the axis of Vzz holds 1.74 electrons, and the two across it 1.64 each on average; O6's p orbital along the axis of Vzz holds 1.67 electrons, and the two across it 1.62 each on average. These counts move charge from anions to cations, so they compare only between sites with like neighbours, and to about 0.03 electron. In our tests an imbalance of under 0.2 electron followed the gradient poorly.", "At Cr1, Cr2, Cr3 and Cr4, a coarser mesh of k-points may change the gradient by up to a quarter, or by 0.04 × 10²¹ V/m² where it is small.", "Where the asymmetry is near 1, Vzz's sign and axis say little.", "The remaining notes are on the crystal's structure and ground state.", "The electrons with a U may settle in several states, and this is the lowest that a search found in this cell.", "The crystal comes out as a metal with its U, which suits insulators: a U favours moments, and an order of charges or orbitals that would open a gap can be missed."]}, "run_times": {"this_property": ["r²SCAN+U single point with electric field gradients, 2 runs (22 atoms, spin-polarised): 1.8 min (441 k-points) and 3.0 min (972 k-points) on 16 vCPUs (AMD EPYC).", "r²SCAN+U single point (22 atoms, 441 k-points, spin-polarised): 2.5 min on 16 vCPUs (AMD EPYC).", "Together these used 1.9 vCPU-hours."]}}